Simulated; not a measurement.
{"series": "Permittivity and gap: anatase TiO₂ with n times 1 Hf for Ti, with its cations in a quasi-random order, stress-free", "what_changes": "the share", "about": "These values are gathered from the members' own records, and the series may have further members that aren't given here. A pair of members is compared in the methods that have both. The methods disagree on it if two put it in opposite orders, each by more than any stated margin, and it's otherwise too close to tell if one is within that margin. Signs are counted likewise. A percentage is null where the mean size is within the margin. Agreement between methods doesn't show that they're right.", "quantities": [{"quantity": "1000 over the mean static permittivity", "methods_and_checks": [{"for": ["n = 0"], "about": "DFT in VASP at 0 K, in small ordered cells, from structures that the learned potential PET-MAD proposed. Each functional has its own relaxations. A ferroelectric cell's permittivity is that of one frozen domain. So a dopant or strain that makes it more polar can lower it here, and yet raise it at room temperature, by bringing the Curie point nearer. No such permittivity has a check against measurements. Of the checks against measurements that bear on such cells, r²SCAN+rVV10 passed 1 and missed 2, as the members' records say."}, {"for": ["n = 1 in 16 formula units, Ti₁₅HfO₃₂", "n = 1 in 8 formula units, Ti₇HfO₁₆", "n = 2 in 8 formula units, Ti₆Hf₂O₁₆", "n = 3 in 8 formula units, Ti₅Hf₃O₁₆", "n = 4 in 8 formula units, Ti₄Hf₄O₁₆", "n = 5 in 8 formula units, Ti₃Hf₅O₁₆", "n = 6 in 8 formula units, Ti₂Hf₆O₁₆"], "about": "DFT in VASP at 0 K, in small ordered cells, from structures that the learned potential PET-MAD proposed. Each functional has its own relaxations. A ferroelectric cell's permittivity is that of one frozen domain. So a dopant or strain that makes it more polar can lower it here, and yet raise it at room temperature, by bringing the Curie point nearer. No such permittivity has a check against measurements. Of the checks against measurements that bear on such cells, r²SCAN+rVV10 passed 1 and missed 3, as the members' records say. It missed the check of changes with doping and alloying. A doped cell is one arrangement in one shape of cell, either of which can decide the sign of a change."}], "members": [{"member": "n = 0", "r²SCAN+rVV10": 21.0, "PBEsol": 19.3, "LDA": 22.4}, {"member": "n = 1 in 16 formula units, Ti₁₅HfO₃₂", "r²SCAN+rVV10": 20.0, "PBEsol": 17.9, "LDA": 21.8}, {"member": "n = 1 in 8 formula units, Ti₇HfO₁₆", "r²SCAN+rVV10": 17.9, "PBEsol": 15.2, "LDA": 20.6}, {"member": "n = 2 in 8 formula units, Ti₆Hf₂O₁₆", "note": "Its own record lists a doubt.", "r²SCAN+rVV10": 18.2, "PBEsol": 15.4, "LDA": 21.5}, {"member": "n = 3 in 8 formula units, Ti₅Hf₃O₁₆", "note": "By formal charges, its ions' shifts give a polarisation in µC/cm² of 0.6 in r²SCAN+rVV10, 1.2 in PBEsol and 0.4 in the LDA. Its own record lists a doubt.", "r²SCAN+rVV10": 10.7, "PBEsol": 7.9, "LDA": 18.1}, {"member": "n = 4 in 8 formula units, Ti₄Hf₄O₁₆", "note": "As the cell repeats, its added Hf atoms form endless sheets of sites under 4 Å apart. By formal charges, its ions' shifts give a polarisation in µC/cm² of 3 in r²SCAN+rVV10, 3.5 in PBEsol and 1.5 in the LDA. Its own record lists a doubt.", "r²SCAN+rVV10": 21.9, "PBEsol": 24.6, "LDA": 12.0}, {"member": "n = 5 in 8 formula units, Ti₃Hf₅O₁₆", "r²SCAN+rVV10": 48.0, "PBEsol": 45.7, "LDA": 49.6}, {"member": "n = 6 in 8 formula units, Ti₂Hf₆O₁₆", "r²SCAN+rVV10": 53.4, "PBEsol": 50.6, "LDA": 54.8}], "agreement": {"margin": 0.6, "all methods": {"on_each_member's_sign": {"agree": 8, "disagree": 0}, "on_each_pair's_order": {"agree": 20, "disagree": 5, "too_close_to_tell": 3}}, "PBEsol against r²SCAN+rVV10": {"on_each_member's_sign": {"agree": 8, "disagree": 0}, "on_each_pair's_order": {"agree": 27, "disagree": 0, "too_close_to_tell": 1}, "mean_difference": -1.81, "mean_absolute_difference_as_percent_of_the_mean_size": 9.4, "mean_absolute_difference_in_changes_between_members_as_percent_of_their_mean_size": 10.1}, "LDA against r²SCAN+rVV10": {"on_each_member's_sign": {"agree": 8, "disagree": 0}, "on_each_pair's_order": {"agree": 20, "disagree": 5, "too_close_to_tell": 3}, "mean_difference": 1.21, "mean_absolute_difference_as_percent_of_the_mean_size": 14.0, "mean_absolute_difference_in_changes_between_members_as_percent_of_their_mean_size": 29.2}}}, {"quantity": "the permittivity between fields of ±1 MV/cm along the most polarisable axis", "methods_and_checks": [{"for": ["n = 0"], "about": "DFT in VASP at 0 K, in small ordered cells, from structures that the learned potential PET-MAD proposed. Each functional has its own relaxations. Of the checks against measurements that bear on such cells, r²SCAN+rVV10 passed none and missed 1, as the members' records say."}, {"for": ["n = 1 in 16 formula units, Ti₁₅HfO₃₂", "n = 1 in 8 formula units, Ti₇HfO₁₆", "n = 2 in 8 formula units, Ti₆Hf₂O₁₆", "n = 3 in 8 formula units, Ti₅Hf₃O₁₆", "n = 4 in 8 formula units, Ti₄Hf₄O₁₆", "n = 5 in 8 formula units, Ti₃Hf₅O₁₆", "n = 6 in 8 formula units, Ti₂Hf₆O₁₆"], "about": "DFT in VASP at 0 K, in small ordered cells, from structures that the learned potential PET-MAD proposed. Each functional has its own relaxations. Of the checks against measurements that bear on such cells, r²SCAN+rVV10 passed none and missed 1, as the members' records say. A doped cell is one arrangement in one shape of cell, either of which can decide the sign of a change."}], "members": [{"member": "n = 0", "r²SCAN+rVV10": 57.3, "PBEsol": 62.6, "LDA": 53.1}, {"member": "n = 1 in 16 formula units, Ti₁₅HfO₃₂", "r²SCAN+rVV10": 60.9, "PBEsol": 67.6, "LDA": 55.1}, {"member": "n = 1 in 8 formula units, Ti₇HfO₁₆", "r²SCAN+rVV10": 67.7, "PBEsol": 76.4, "LDA": 59.1}, {"member": "n = 2 in 8 formula units, Ti₆Hf₂O₁₆", "note": "Its own record lists a doubt.", "r²SCAN+rVV10": 81.2, "PBEsol": 95.4, "LDA": 68.4}, {"member": "n = 3 in 8 formula units, Ti₅Hf₃O₁₆", "note": "Its own record lists a doubt.", "r²SCAN+rVV10": 69.0, "PBEsol": 76.0, "LDA": 57.3}, {"member": "n = 4 in 8 formula units, Ti₄Hf₄O₁₆", "note": "As the cell repeats, its added Hf atoms form endless sheets of sites under 4 Å apart. The field switches it in every functional. Its own record lists a doubt.", "r²SCAN+rVV10": 82.9, "PBEsol": 87.4, "LDA": 73.9}, {"member": "n = 5 in 8 formula units, Ti₃Hf₅O₁₆", "r²SCAN+rVV10": 22.9, "PBEsol": 24.1, "LDA": 22.1}, {"member": "n = 6 in 8 formula units, Ti₂Hf₆O₁₆", "r²SCAN+rVV10": 21.3, "PBEsol": 22.7, "LDA": 20.7}], "agreement": {"margin": 2.2, "all methods": {"on_each_member's_sign": {"agree": 8, "disagree": 0}, "on_each_pair's_order": {"agree": 23, "disagree": 1, "too_close_to_tell": 4}}, "PBEsol against r²SCAN+rVV10": {"on_each_member's_sign": {"agree": 8, "disagree": 0}, "on_each_pair's_order": {"agree": 25, "disagree": 0, "too_close_to_tell": 3}, "mean_difference": 6.13, "mean_absolute_difference_as_percent_of_the_mean_size": 10.6, "mean_absolute_difference_in_changes_between_members_as_percent_of_their_mean_size": 17.8}, "LDA against r²SCAN+rVV10": {"on_each_member's_sign": {"agree": 8, "disagree": 0}, "on_each_pair's_order": {"agree": 23, "disagree": 0, "too_close_to_tell": 5}, "mean_difference": -6.69, "mean_absolute_difference_as_percent_of_the_mean_size": 11.6, "mean_absolute_difference_in_changes_between_members_as_percent_of_their_mean_size": 20.5}}}, {"quantity": "the gap, in eV", "methods_and_checks": [{"for": ["n = 0"], "about": "DFT in VASP at 0 K, in small ordered cells, from structures that the learned potential PET-MAD proposed. Each functional has its own relaxations, but for the hybrids and any G₀W₀, which are on the r²SCAN+rVV10 structures. Of the checks against measurements that bear on such cells, HSE06 passed 1 and missed none, as the members' records say."}, {"for": ["n = 1 in 16 formula units, Ti₁₅HfO₃₂", "n = 1 in 8 formula units, Ti₇HfO₁₆", "n = 2 in 8 formula units, Ti₆Hf₂O₁₆", "n = 3 in 8 formula units, Ti₅Hf₃O₁₆", "n = 4 in 8 formula units, Ti₄Hf₄O₁₆", "n = 5 in 8 formula units, Ti₃Hf₅O₁₆", "n = 6 in 8 formula units, Ti₂Hf₆O₁₆"], "about": "DFT in VASP at 0 K, in small ordered cells, from structures that the learned potential PET-MAD proposed. Each functional has its own relaxations, but for the hybrids and any G₀W₀, which are on the r²SCAN+rVV10 structures. Of the checks against measurements that bear on such cells, HSE06 passed 1 and missed none, as the members' records say. A doped cell is one arrangement in one shape of cell, either of which can decide the sign of a change."}], "members": [{"member": "n = 0", "r²SCAN+rVV10": 2.55, "PBEsol": 2.14, "LDA": 2.11, "HSE06": 3.69, "dielectric-dependent hybrid": 3.5, "G₀W₀": 3.91}, {"member": "n = 1 in 16 formula units, Ti₁₅HfO₃₂", "r²SCAN+rVV10": 2.56, "PBEsol": 2.16, "LDA": 2.13, "HSE06": 3.7, "dielectric-dependent hybrid": 3.55}, {"member": "n = 1 in 8 formula units, Ti₇HfO₁₆", "r²SCAN+rVV10": 2.54, "PBEsol": 2.15, "LDA": 2.12, "HSE06": 3.69, "dielectric-dependent hybrid": 3.58}, {"member": "n = 2 in 8 formula units, Ti₆Hf₂O₁₆", "note": "Its own record lists a doubt.", "r²SCAN+rVV10": 2.55, "PBEsol": 2.17, "LDA": 2.14, "HSE06": 3.71, "dielectric-dependent hybrid": 3.69}, {"member": "n = 3 in 8 formula units, Ti₅Hf₃O₁₆", "note": "Its own record lists a doubt.", "r²SCAN+rVV10": 2.65, "PBEsol": 2.28, "LDA": 2.25, "HSE06": 3.82, "dielectric-dependent hybrid": 3.9}, {"member": "n = 4 in 8 formula units, Ti₄Hf₄O₁₆", "note": "As the cell repeats, its added Hf atoms form endless sheets of sites under 4 Å apart. Its own record lists a doubt.", "r²SCAN+rVV10": 2.68, "PBEsol": 2.34, "LDA": 2.21, "HSE06": 3.85, "dielectric-dependent hybrid": 4.04}, {"member": "n = 5 in 8 formula units, Ti₃Hf₅O₁₆", "r²SCAN+rVV10": 3.33, "PBEsol": 2.9, "LDA": 2.89, "HSE06": 4.53, "dielectric-dependent hybrid": 4.81}, {"member": "n = 6 in 8 formula units, Ti₂Hf₆O₁₆", "r²SCAN+rVV10": 3.32, "PBEsol": 2.9, "LDA": 2.9, "HSE06": 4.53, "dielectric-dependent hybrid": 4.92}], "agreement": {"margin": 0.02, "all methods": {"on_each_member's_sign": {"agree": 8, "disagree": 0}, "on_each_pair's_order": {"agree": 20, "disagree": 1, "too_close_to_tell": 7}}, "PBEsol against r²SCAN+rVV10": {"on_each_member's_sign": {"agree": 8, "disagree": 0}, "on_each_pair's_order": {"agree": 21, "disagree": 0, "too_close_to_tell": 7}, "mean_difference": -0.393, "mean_absolute_difference_as_percent_of_the_mean_size": 14.2, "mean_absolute_difference_in_changes_between_members_as_percent_of_their_mean_size": 9.9}, "LDA against r²SCAN+rVV10": {"on_each_member's_sign": {"agree": 8, "disagree": 0}, "on_each_pair's_order": {"agree": 20, "disagree": 1, "too_close_to_tell": 7}, "mean_difference": -0.429, "mean_absolute_difference_as_percent_of_the_mean_size": 15.5, "mean_absolute_difference_in_changes_between_members_as_percent_of_their_mean_size": 7.2}, "HSE06 against r²SCAN+rVV10": {"on_each_member's_sign": {"agree": 8, "disagree": 0}, "on_each_pair's_order": {"agree": 21, "disagree": 0, "too_close_to_tell": 7}, "mean_difference": 1.17, "mean_absolute_difference_as_percent_of_the_mean_size": 42.1, "mean_absolute_difference_in_changes_between_members_as_percent_of_their_mean_size": 8.7}, "dielectric-dependent hybrid against r²SCAN+rVV10": {"on_each_member's_sign": {"agree": 8, "disagree": 0}, "on_each_pair's_order": {"agree": 21, "disagree": 0, "too_close_to_tell": 7}, "mean_difference": 1.23, "mean_absolute_difference_as_percent_of_the_mean_size": 44.2, "mean_absolute_difference_in_changes_between_members_as_percent_of_their_mean_size": 81.8}}}]}